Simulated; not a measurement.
{"formula": "CaAsP", "space_group": "C2", "property": "spin–orbit splittings at the band edges", "method": {"name": "r²SCAN with spin–orbit coupling", "program": "dft", "known_error": "In our tests on 11 semiconductors with no atom heavier than tellurium, r²SCAN's split-off energies were typically 5% under the measured ones (in Carrier and Wei, arXiv:cond-mat/0403409), while its gaps are usually too narrow, and its spin splittings have had only one test against measurement (Sakano et al., arXiv:1205.3005)."}, "notes": ["The bands, and so the gap, were made self-consistent with spin–orbit coupling, with no atom moved.", "Coordinates of k are in the reciprocal axes of the conventional cell."], "structure": {"cell": {"a": 5.519, "b": 9.567, "c": 5.728, "beta": 114.66}, "sites": [["Ca", "2a", 0, 0, 0], ["Ca", "2b", 0, 0.265, 0.5], ["As", "4c", 0.0989, 0.5262, 0.2354], ["P", "4c", 0.0879, 0.7419, 0.7132]], "relaxed_in": "r²SCAN", "starting_structure": "a calculated one from the Alexandria database"}, "values": {"r²SCAN_gap_without_the_coupling_eV": 0.67, "r²SCAN_gap_with_the_coupling_eV": 0.66, "valence_top_at": "near k = (0.52, 0.02, −0.17)", "conduction_bottom_at": "near k = (0.17, 0, 0.14)", "valence_spin_splitting_meV": 8, "conduction_spin_splitting_meV": 5}, "ground_state": {"method": "r²SCAN", "program": "dft", "energy_above_hull_meV_per_atom": 60, "magnetic_order": "none"}, "notes_on_the_results": {"notes": ["Without the coupling, neither edge is a threefold level that lies clear of the other bands, so no split-off energy is given.", "Spins at the valence edge: the band's two branches lie 7.7 meV apart. The edge is a valley away from the k-points at which time reversal makes them meet, so it has no linear coefficient. Of such points the band comes nearest to the edge at the zone-boundary point k = (0.5, 0.5, 0), 140 meV lower, near which its branches part by 2αk, with α of 0.14 eV Å roughly along [0 1 −3] and next to nothing across it.", "Spins at the conduction edge: the band's two branches lie 5.0 meV apart. The edge is a valley away from the k-points at which time reversal makes them meet, so it has no linear coefficient. Of such points the band comes nearest to the edge at the zone-boundary point k = (0, 1, 0), 28 meV higher, near which its branches part by 2αk, with α of 0.08 eV Å along [1 0 −3], 0.05 along [0 1 0], and next to nothing at right angles to both.", "The remaining notes are on the crystal's structure and ground state.", "At its size, the gap in r²SCAN is typically 20 to 40% too narrow, by our tests, and can be under half the real one."]}, "run_times": {"this_property": ["r²SCAN+SOC single point with band energies (6 atoms, 5×5×5 k-mesh, with a search for the band edges over many further k-points): 25 s on 16 vCPUs (AMD EPYC)."]}}